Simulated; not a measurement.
{"material": "amorphous SiO₂/largely crystalline HfO₂ with an oxide layer of 75% Yb and 25% In", "family": "dipole layers between amorphous silica and largely crystalline hafnia", "design": {"dopant": "Yb", "codopant": "In", "share": 25}, "added_cations_1e14_per_cm2": {"In": 1.81, "Yb": 5.44}, "method": "Learned potentials made this structure. NEP89 quenched the two films, and PET-MAD relaxed them, and then, with every mass set to 25 u, melted the middle of the stack at 5000 K, held it at 3200 K for 4.5 ps, cooled it to 1400 K in 9 ps and then to 100 K, and relaxed it. r²SCAN in VASP at 420 eV (PAW, Γ point, dipole correction) then relaxed it for up to 12 steps, towards 0.12 eV/Å. Atoms tagged 0 stayed where the potentials put them, and those tagged 2 moved as one body. A threshold shift is the vacuum step of a blank, which is the same stack with a layer of HfO₂, less this stack's. The learned potential is poor for open 4f shells, so it melted Lu in place of Yb, and only the DFT relaxation tells the two apart. There Yb is trivalent, with its 4f electrons held in the core, so their levels are left out of the gap. Our DFT code has no PAW file of Eu, Gd or Yb with 4f in the core, so VASP calculated these cells. The undoped ones are our DFT code's.", "check_against_measurements": "This method missed its check: for six elements, differences between mean shifts were 0.32 V off, where 0.25 was allowed and predicting no change gives 0.44. That supports a large change's direction, and not its size. The other quantities are unchecked. No measured shift was compared for In. No measured shift was compared for Yb.", "limits": "There is no silicon channel, gate metal or fixed charge, and the layer was put at the interface by hand. The potentials have no explicit long-range electrostatics. PET-MAD's energies favour large dipoles more than r²SCAN's do, so it probably exaggerates differences between layers. The slab's free faces can set its gap. The melt's height is fixed by an assumed volume for each oxide, which the added thickness mostly repeats.", "note": "This is one small glass. Its step scatters from glass to glass by 0.6 to 1.2 V, depending on the layer, so only the mean of many is a prediction. A state's shares are of its weight inside VASP's PAW spheres, and another division would give other shares.", "zero_of_the_shifts": "The blank only adds HfO₂ to HfO₂, which should shift nothing, yet its vacuum step lies 0.26 ± 0.05 V from that of the stack with no layer, for an unknown cause. So the zero of these shifts is unsure by about that much, and those from the blank were mostly more negative than the measured ones. This layer's mean shift is negative from the blank and positive from the stack with no layer, so the calculation doesn't show which way it moves a threshold.", "threshold_shift_of_all_cells_V": {"mean": -0.165, "standard_error": 0.072, "cells": 125, "mean_from_the_stack_with_no_layer": 0.103}, "r2SCAN": {"vacuum_step_hafnia_less_silica_eV": -1.202, "slab_gap_eV": 3.49, "highest_filled_state_shares": {"O": 0.83, "Si": 0.0, "Hf": 0.04, "In": 0.05, "Yb": 0.09}, "lowest_empty_state_shares": {"O": 0.46, "Si": 0.03, "Hf": 0.03, "In": 0.43, "Yb": 0.05}, "threshold_shift_V": -0.589, "largest_force_left_eV_per_angstrom": 0.098, "dopants": {"In": {"effective_coordination_number": 4.49, "oxygen_bond_angstrom": 2.098, "share_of_its_oxygens_on_Si": 0.5, "share_of_its_oxygens_on_Hf": 0.5}, "Yb": {"effective_coordination_number": 5.27, "oxygen_bond_angstrom": 2.208, "share_of_its_oxygens_on_Si": 0.28, "share_of_its_oxygens_on_Hf": 0.76}}, "Si_O_Si_bridges": 43, "oxygens_on_one_Si": 10, "O_O_bonds": 0}, "structure_from_the_learned_potentials": {"cell_angstrom": [10.5, 10.5, 29.0], "elements": "O O Si O Si O Si O O O O Si O Si O O Si O O O O O O Si O O O O Si O O O Si Si Si O O Si O O Si O Si O O Si Si O O Si O Si Si O Si Si O O O O O O O O O O O Si O O Si Si Hf O O Hf O Hf Hf O O O O O O Hf O Hf O O O O O Hf Hf O Hf Hf O O Hf Hf O O Hf Hf Hf O O Hf O Hf O O O O O O Hf Hf O O O Hf O Hf O O O O O O O O O O O O Hf O O O Hf Hf O O O O O O In Yb Yb O O Yb O Yb O O O Yb In Yb", "tags": "11100011000100101010111111001111011110100100110001010000101110011011010122222211221222221121222212211121121121211122221212121121112111112112112111111111111111111111", "positions_angstrom": [[7.13, 3.176, 10.658], [3.052, 5.672, 9.96], [10.44, 5.98, 12.718], [10.055, 2.446, 8.996], [4.059, 4.326, 6.046], [10.076, 6.903, 7.838], [2.262, 6.772, 10.826], [6.681, 4.065, 13.369], [9.13, 8.247, 5.959], [6.52, 6.773, 7.801], [8.006, 0.011, 5.891], [4.395, 8.77, 10.54], [5.602, 4.932, 5.98], [1.937, 6.441, 5.738], [1.25, 7.501, 9.785], [5.473, 0.71, 6.629], [7.932, 6.682, 11.043], [7.048, 4.171, 8.033], [7.396, 7.451, 12.378], [9.766, 10.467, 7.744], [8.939, 0.594, 10.311], [5.476, 7.898, 9.78], [3.549, 9.59, 9.416], [3.02, 0.61, 9.394], [4.876, 3.925, 9.616], [10.092, 7.202, 13.793], [3.003, 5.303, 5.2], [2.064, 6.485, 7.363], [2.012, 1.537, 16.347], [0.941, 5.467, 16.358], [2.079, 3.357, 9.583], [1.427, 6.2, 12.069], [3.913, 1.186, 6.473], [9.456, 1.191, 11.762], [6.488, 4.226, 9.619], [5.189, 9.813, 11.496], [10.394, 4.621, 13.54], [9.46, 9.825, 6.254], [6.891, 5.617, 10.39], [7.665, 1.368, 8.086], [1.809, 9.397, 5.996], [8.084, 7.785, 9.821], [6.841, 5.403, 6.978], [6.835, 9.361, 8.005], [8.36, 2.083, 12.567], [0.875, 2.3, 9.954], [6.793, 7.977, 8.86], [0.389, 10.054, 5.47], [3.007, 0.001, 5.763], [4.647, 0.781, 11.921], [3.948, 2.685, 5.754], [3.364, 4.323, 9.138], [1.074, 7.456, 8.199], [0.328, 6.162, 5.433], [9.141, 1.09, 8.76], [9.542, 6.713, 6.311], [3.804, 0.474, 13.3], [3.537, 4.511, 7.527], [3.796, 1.333, 10.655], [5.122, 4.274, 16.402], [9.384, 6.064, 11.453], [3.166, 1.264, 7.918], [1.465, 8.93, 7.558], [0.248, 2.196, 11.463], [3.363, 7.84, 11.366], [2.218, 7.992, 5.234], [9.775, 10.418, 12.705], [6.986, 2.899, 12.278], [8.254, 5.712, 6.198], [1.458, 0.794, 9.713], [6.946, 0.243, 7.135], [4.318, 0.618, 14.816], [9.816, 8.763, 23.362], [2.813, 2.265, 21.794], [8.062, 4.669, 23.789], [8.065, 0.855, 22.274], [9.811, 2.268, 21.791], [4.564, 0.855, 22.277], [4.425, 10.33, 18.457], [9.601, 3.926, 18.263], [2.813, 7.513, 21.777], [1.065, 9.907, 23.794], [7.584, 0.43, 17.007], [8.068, 9.912, 23.795], [9.815, 4.986, 21.975], [6.315, 8.764, 23.366], [6.313, 10.24, 21.985], [1.066, 6.101, 22.257], [4.253, 9.818, 15.82], [3.893, 6.042, 14.893], [4.561, 9.911, 23.8], [1.268, 6.318, 19.925], [9.82, 7.514, 21.774], [2.815, 3.519, 23.375], [6.314, 3.522, 23.37], [8.062, 2.226, 23.746], [4.78, 5.05, 18.388], [9.813, 3.52, 23.373], [9.816, 10.24, 21.979], [8.037, 5.179, 16.068], [3.738, 7.715, 16.002], [8.084, 5.336, 18.106], [4.566, 2.224, 23.751], [5.858, 9.042, 17.842], [6.338, 7.835, 19.635], [1.065, 0.854, 22.273], [9.9, 2.318, 19.636], [0.975, 3.627, 19.866], [1.064, 7.465, 23.733], [9.706, 7.881, 19.604], [1.065, 4.663, 23.791], [0.879, 5.034, 18.421], [4.528, 6.345, 20.097], [6.334, 6.41, 18.131], [6.315, 4.987, 21.969], [8.067, 7.471, 23.728], [6.31, 2.266, 21.79], [2.816, 4.984, 21.977], [2.896, 7.704, 19.642], [8.065, 6.104, 22.255], [5.922, 0.863, 14.978], [4.566, 4.668, 23.791], [8.024, 8.871, 19.686], [2.814, 8.762, 23.365], [1.048, 1.038, 20.136], [6.574, 9.543, 16.002], [1.06, 2.22, 23.747], [8.113, 6.29, 20.056], [1.024, 8.833, 19.93], [5.482, 1.484, 17.903], [6.316, 7.517, 21.776], [5.892, 7.705, 15.367], [4.694, 3.668, 19.832], [4.574, 8.912, 19.967], [8.042, 1.556, 20.097], [2.616, 1.25, 17.888], [4.568, 7.47, 23.728], [1.93, 8.037, 15.529], [6.182, 2.274, 19.661], [2.814, 10.238, 21.981], [9.804, 6.523, 18.046], [4.507, 1.027, 20.14], [4.565, 6.103, 22.256], [1.052, 10.239, 18.459], [8.517, 9.148, 15.228], [6.872, 3.72, 18.387], [2.799, 9.153, 18.11], [5.754, 1.83, 12.349], [10.16, 1.199, 18.059], [3.396, 1.816, 15.466], [8.783, 8.738, 13.179], [0.043, 7.519, 15.999], [6.114, 5.585, 14.855], [2.814, 4.239, 18.028], [1.245, 2.913, 16.054], [2.81, 2.611, 19.681], [3.513, 6.7, 17.765], [2.897, 4.432, 15.848], [8.746, 2.282, 15.541], [1.11, 0.231, 16.101], [10.178, 8.984, 17.689], [6.78, 2.385, 16.369], [9.468, 0.434, 16.182], [9.874, 4.001, 15.419]]}, "structure_after_r2SCAN": {"cell_angstrom": [10.5, 10.5, 29.0], "elements": "O O Si O Si O Si O O O O Si O Si O O Si O O O O O O Si O O O O Si O O O Si Si Si O O Si O O Si O Si O O Si Si O O Si O Si Si O Si Si O O O O O O O O O O O Si O O Si Si Hf O O Hf O Hf Hf O O O O O O Hf O Hf O O O O O Hf Hf O Hf Hf O O Hf Hf O O Hf Hf Hf O O Hf O Hf O O O O O O Hf Hf O O O Hf O Hf O O O O O O O O O O O O Hf O O O Hf Hf O O O O O O In Yb Yb O O Yb O Yb O O O Yb In Yb", "tags": "11100011000100101010111111001111011110100100110001010000101110011011010122222211221222221121222212211121121121211122221212121121112111112112112111111111111111111111", "positions_angstrom": [[7.202, 3.099, 10.558], [3.146, 5.693, 9.906], [10.491, 5.856, 12.54], [10.055, 2.446, 8.996], [4.059, 4.326, 6.046], [10.076, 6.903, 7.838], [2.329, 6.76, 10.783], [6.798, 4.014, 13.231], [9.13, 8.247, 5.959], [6.52, 6.773, 7.801], [8.006, 0.011, 5.891], [4.407, 8.756, 10.507], [5.602, 4.932, 5.98], [1.937, 6.441, 5.738], [1.287, 7.501, 9.779], [5.473, 0.71, 6.629], [7.946, 6.578, 10.99], [7.048, 4.171, 8.033], [7.444, 7.272, 12.381], [9.766, 10.467, 7.744], [8.981, 0.517, 10.278], [5.468, 7.86, 9.758], [3.533, 9.554, 9.386], [2.993, 0.568, 9.362], [4.88, 3.846, 9.607], [10.171, 7.093, 13.59], [3.003, 5.303, 5.2], [2.064, 6.485, 7.363], [2.126, 1.488, 16.077], [1.138, 5.406, 16.056], [2.077, 3.371, 9.594], [1.496, 6.072, 11.958], [3.913, 1.186, 6.473], [9.507, 1.105, 11.725], [6.484, 4.164, 9.591], [5.265, 9.825, 11.38], [10.436, 4.485, 13.32], [9.46, 9.825, 6.254], [6.865, 5.55, 10.367], [7.665, 1.368, 8.086], [1.809, 9.397, 5.996], [8.07, 7.753, 9.833], [6.841, 5.403, 6.978], [6.835, 9.361, 8.005], [8.332, 1.915, 12.482], [0.884, 2.293, 9.94], [6.793, 7.977, 8.86], [0.389, 10.054, 5.47], [3.007, 0.001, 5.763], [4.663, 0.768, 11.821], [3.948, 2.685, 5.754], [3.382, 4.302, 9.134], [1.074, 7.456, 8.199], [0.328, 6.162, 5.433], [9.141, 1.09, 8.76], [9.542, 6.713, 6.311], [3.822, 0.38, 13.174], [3.537, 4.511, 7.527], [3.767, 1.312, 10.596], [5.289, 4.229, 16.1], [9.426, 5.965, 11.285], [3.166, 1.264, 7.918], [1.465, 8.93, 7.558], [0.27, 2.142, 11.449], [3.393, 7.841, 11.376], [2.218, 7.992, 5.234], [9.875, 10.336, 12.659], [7.032, 2.822, 12.169], [8.254, 5.712, 6.198], [1.436, 0.778, 9.667], [6.946, 0.243, 7.135], [4.423, 0.579, 14.654], [9.985, 8.64, 22.986], [2.981, 2.142, 21.417], [8.23, 4.546, 23.413], [8.234, 0.732, 21.898], [9.979, 2.145, 21.414], [4.732, 0.732, 21.901], [4.573, 10.236, 18.111], [9.754, 3.828, 17.898], [2.982, 7.39, 21.401], [1.233, 9.784, 23.418], [7.746, 0.438, 16.686], [8.236, 9.789, 23.419], [9.983, 4.863, 21.598], [6.484, 8.641, 22.99], [6.482, 10.117, 21.609], [1.235, 5.978, 21.881], [4.359, 9.83, 15.713], [4.049, 5.998, 14.648], [4.73, 9.788, 23.424], [1.421, 6.212, 19.582], [9.988, 7.391, 21.398], [2.984, 3.396, 22.999], [6.482, 3.399, 22.994], [8.231, 2.103, 23.37], [4.949, 4.964, 18.076], [9.981, 3.397, 22.996], [9.984, 10.117, 21.602], [8.19, 5.164, 15.781], [3.86, 7.672, 15.729], [8.236, 5.249, 17.806], [4.734, 2.101, 23.374], [6.07, 8.998, 17.575], [6.489, 7.751, 19.294], [1.233, 0.731, 21.896], [10.064, 2.208, 19.27], [1.132, 3.508, 19.498], [1.233, 7.342, 23.357], [9.889, 7.765, 19.272], [1.233, 4.54, 23.414], [1.041, 4.926, 18.094], [4.699, 6.239, 19.757], [6.494, 6.326, 17.804], [6.483, 4.864, 21.593], [8.236, 7.348, 23.352], [6.478, 2.143, 21.414], [2.985, 4.861, 21.6], [3.061, 7.605, 19.305], [8.234, 5.981, 21.879], [6.034, 0.797, 14.703], [4.734, 4.545, 23.415], [8.201, 8.731, 19.371], [2.983, 8.639, 22.989], [1.196, 0.927, 19.791], [6.737, 9.529, 15.753], [1.229, 2.098, 23.371], [8.286, 6.161, 19.717], [1.193, 8.727, 19.621], [5.607, 1.407, 17.544], [6.485, 7.394, 21.4], [5.974, 7.742, 15.09], [4.878, 3.56, 19.488], [4.72, 8.803, 19.62], [8.21, 1.466, 19.729], [2.746, 1.144, 17.587], [4.736, 7.347, 23.352], [2.065, 7.995, 15.242], [6.345, 2.164, 19.296], [2.983, 10.115, 21.605], [9.972, 6.406, 17.727], [4.684, 0.921, 19.785], [4.733, 5.98, 21.879], [1.208, 10.119, 18.149], [8.645, 9.036, 15.04], [7.042, 3.629, 18.059], [2.945, 9.052, 17.8], [5.71, 1.874, 12.236], [10.347, 1.095, 17.709], [3.535, 1.837, 15.239], [8.865, 8.629, 13.007], [0.197, 7.424, 15.737], [6.272, 5.628, 14.598], [2.994, 4.162, 17.72], [1.364, 2.872, 15.835], [2.988, 2.523, 19.333], [3.677, 6.621, 17.459], [3.08, 4.345, 15.544], [8.871, 2.248, 15.22], [1.263, 0.18, 15.733], [10.348, 8.869, 17.398], [6.909, 2.378, 16.039], [9.626, 0.399, 15.82], [9.999, 3.947, 15.23]]}, "run_times": ["melt and quench of 2 cells with the learned potential PET-MAD, 64 runs (164 atoms): 4,088 to 6,541 s each on 4 vCPUs (AMD EPYC).", "r²SCAN relaxation in VASP, 127 runs (164 atoms): 902 to 9,894 s each on 16 vCPUs (AMD EPYC, Intel Xeon).", "HSE06 single point in VASP, 4 runs (164 atoms): 1,234 to 2,274 s each on 16 vCPUs (AMD EPYC).", "r²SCAN relaxation in VASP, with no result as it passed its time limit: 24,004 s on 16 vCPUs (AMD EPYC)."]}